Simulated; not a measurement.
{"property": "adsorption energy beyond DFT", "adsorbate": "H2S", "adsorbate_name": "hydrogen sulfide", "adsorbate_formula": "H2S", "surface": "bare bixbyite Y₂O₃(111)", "series": ["Adsorption of the hydrides of Si, P, S and Cl on bare bixbyite Y₂O₃(111), changing the element", "Adsorption of H2S on bare oxides, changing the oxide", "Adsorption of H2S on bixbyite Y₂O₃(111), changing how the surface is ended"], "definition": "The energy of the slab with one adsorbate, less those of the relaxed clean slab and the free adsorbate, so that a negative one means binding. It has no zero-point, thermal or spin–orbit term.", "slab": "The slab was cut from the bulk crystal, with 3 trilayers, of which the lowest is held. Its back is bare and relaxed. Its cell has 72 O and 48 Y, and one adsorbate on one side, which is 0.52 per nm².", "structures": "A value beyond DFT is from single points on r²SCAN+rVV10's lattice and structures, and not at its own minimum. The structure with the adsorbate is the lowest found in which it stays whole, from poses that learned potentials proposed. No atom of it is within bonding distance of the surface. It donates 2 hydrogen bonds.", "methods": {"RPA": "Exact exchange and the RPA's correlation on PBEsol's orbitals, with PAW, cutoffs of 570 eV for the orbitals and 200 eV for the response, and the DFT code's own corrections for that cutoff and for the mesh. It takes the whole slab, without spin, in a cell 22 Å high, with the Γ point, and the free adsorbate in a box. rSE adds renormalised single excitations.", "the functionals": "Plane-wave PAW DFT, with a dipole correction and Gaussian smearing of 0.01 eV, extrapolated to none. r²SCAN+rVV10 relaxed the slabs at a cutoff of 570 eV with the Γ point. rev-vdW-DF2, RPBE-D3, HSE06-D3 and ωB97M-V are self-consistent single points on those structures, at 510 eV (570 for ωB97M-V). D3 is the dftd3 library's, with zero damping for RPBE and Becke–Johnson damping for HSE06. The free adsorbate is in a box, at Γ. The DFT code's cutoffs are the middle of a smooth edge, and its single points have its search for lower electronic states. The slab's runs have no spin, and that with the adsorbate was tested for a magnetic state."}, "known_errors": {"beyond DFT": "This sort of face and adsorbate is unchecked against measurements. Against 13 measured energies of small molecules on bare TiO₂, RPA+rSE erred by 0.23 eV (29%) on average, nearly all by binding too strongly, which missed our marks; RPA erred by 0.06 eV (8%) on average, which met our marks; r²SCAN+rVV10 erred by 0.14 eV (18%) in the same cases. rSE can overshoot in bonds to a metal with an empty d shell. In 76 adsorptions on covalent faces, mostly weak ones (with a median of 0.4 eV), correcting a cluster to CCSD(T) moved RPA+rSE by 0.03 eV (6%) on average, and the RPA alone lay 0.09 eV (17%) from the result. In tests of convergence alone, a finer mesh or a higher response cutoff moved the RPA by 0.01 eV (1%) on average.", "the functionals": "Against 25 measured energies of small molecules on bare MgO, TiO₂ and ZnO, r²SCAN+rVV10 passed our check. It missed them by 0.12 eV on average (20% of their mean), always binding too strongly, and changes between like cases by 0.08 eV (23%). The other methods' errors in the energies were 9% in rev-vdW-DF2, 17% in RPBE-D3, 24% in HSE06-D3 and 19% in ωB97M-V. None of those adsorbates had S, so this case counts as unchecked. In 76 adsorptions of molecules on silicon and, less often, its oxide and nitride, mostly weak ones, the mean differences from our values corrected to CCSD(T) were 8% (0.05 eV) for r²SCAN+rVV10, 10% for rev-vdW-DF2, 12% for ωB97M-V, 15% for RPBE-D3 and 17% for HSE06-D3. In 70 random cases, two searches that were at least as thorough as this one differed by over 0.05 eV in five (by up to 1.2 eV, or about 50%), and in a sixth only one of them found a minimum with the molecule whole. So a lower structure is missed in a few per cent or more. In 25 cases, 1.3 to 2 times the area moved the energy by 0.02 eV on average (1%), and 0.19 at most. In 27 cases on nine crystalline faces, a slab half as thick again moved it by 0.01 eV on average (1%) and 0.08 at most, but on rutile TiO₂(110) the thickness moved it by up to 0.3 eV (12%)."}, "notes": ["In r²SCAN+rVV10 the search also met a lower product of a reaction, so the whole adsorbate is at best metastable."], "adsorption_energy_eV": {"RPA+rSE": -0.35, "RPA": -0.28, "r²SCAN+rVV10": -0.42, "rev-vdW-DF2": -0.35, "RPBE-D3": -0.39, "HSE06-D3": -0.5, "ωB97M-V": -0.36}, "agreement": "All the methods agree on the sign.", "parts_of_RPA+rSE_eV": {"without_correlation": 0.15, "RPA_correlation": -0.43, "single_excitations": -0.07}, "structure": {"about": "In Å, from the slab's nearest atom, with z along the outward normal.", "cell_ang": [[14.966, 0.0, 0.0], [-7.483, 12.961, 0.0], [0.0, 0.0, 25.0]], "adsorbate": ["S 1.55 1.32 2.63", "H 0.70 0.70 1.77", "H 1.96 2.16 1.64"], "nearest_atoms_of_the_slab": ["O 0.00 0.00 0.00", "O 2.04 3.00 -0.31", "Y 1.73 0.91 -1.07", "O 3.73 0.24 -0.52", "Y -1.79 1.06 -0.77", "Y 0.08 3.91 -0.90", "Y 3.62 4.41 -0.83", "O -1.76 3.14 -0.02", "Y -0.25 -1.98 -0.91", "O -0.08 2.10 -2.09"]}, "run_times": ["the RPA on PBEsol's orbitals, in the DFT code, 3 runs (3 to 123 atoms): 19 to 128 s each on one H200."]}